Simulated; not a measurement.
{"property": "how strain changes a point defect's energies", "host": "B2 RuAl", "formula": "RuAl", "defect": "Ir on a site of Al", "symbol": "Ir_Al", "method": "Plane-wave PAW DFT, in a supercell of 128 sites with 6×6×6 k-points, Methfessel–Paxton smearing of 0.2 eV and the defect's own symmetry, at 0 K and without vibrations, dispersion or spin–orbit coupling. It started on that site and was rattled and relaxed, and no other site was searched. PBEsol relaxed the atoms to 0.005 eV/Å without strain, and to 0.01 at each strain of the series. r²SCAN and RPBE each moved the atoms again, without strain. Each method has its own lattice and elastic constants, and its cutoff's middle is 390 eV in PBEsol, 570 eV in r²SCAN and 390 eV in RPBE. Each relaxed cell was searched for lower electronic states of that symmetry. A strained one starts from the unstrained structure and magnetic order, so another form may come lower under strain. Dipoles come from the stress less the perfect supercell's, averaged over the defect's own symmetry.", "known_error": "On about 4×4×4 k-points the main method (PBEsol, or RPBE in Fe, Co and Ni) missed 63 measured volumes of solutes and vacancies in elemental metals by just over 25% of their mean size on average, with every clear sign right, which narrowly fails a mark that was set beforehand. It was worst in iron and for both vacancies that were checked, whose contractions came out about twice the measured ones. No compound was checked. The series' departures from straight lines depend on the k-mesh, and are unsure.", "definitions": "Strain and stress are positive in tension. The conventional cell's a lies along x and its b in the plane of x and y, and tensors are listed as xx, yy, zz, yz, xz and xy. The elastic dipole is minus the formation energy's slope in the strain, with the atoms' chemical potentials fixed. The relaxation volume is that energy's slope in the pressure, where 1 Å³ is 6.24 meV/GPa. It's the crystal's change of volume at a fixed number of sites. An atom's listed neighbours are only its nearest, and may leave out bonds that are over about a tenth longer. Under biaxial strain the crystal is a film on the named plane with a free face, and under uniaxial stress a bar along the named direction with free sides, both by linear elasticity.", "notes": [], "host_crystal": {"space_group": "Pm-3m", "a_b_c_Å": {"PBEsol": [2.976, 2.976, 2.976], "r²SCAN": [2.983, 2.983, 2.983], "RPBE": [3.021, 3.021, 3.021]}, "volume_per_atom_Å3": {"PBEsol": 13.18, "r²SCAN": 13.27, "RPBE": 13.79}, "bulk_modulus_GPa": {"PBEsol": 219, "r²SCAN": 221, "RPBE": 194}, "elastic_constants_in_PBEsol_GPa": {"C11": 337, "C12": 160, "C44": 136}}, "structure_in_PBEsol": {"point_group_within_0.04_Å": "m-3m", "in_words": "One Ir has 8 Ru at 2.60 Å, and lies on a site of Al, which in the perfect crystal has 8 neighbours at a mean 2.58 Å. The largest moments, in μB, are 0.57 on Ir.", "nearest_atoms_Å": ["Ir 0.00 0.00 0.00", "Ru -1.50 -1.50 -1.50", "Ru -1.50 -1.50 1.50", "Ru 1.50 -1.50 -1.50", "Ru 1.50 -1.50 1.50", "Ru -1.50 1.50 -1.50", "Ru 1.50 1.50 -1.50", "Ru -1.50 1.50 1.50", "Ru 1.50 1.50 1.50"]}, "change_in_the_cell's_moment_μB": {"PBEsol": 1.4, "r²SCAN": 3.3, "RPBE": 1.8}, "guest's_moment_μB": {"PBEsol": 0.6, "r²SCAN": 1.0, "RPBE": 0.7}, "Bader_charges_and_volumes_in_PBEsol": "Ir -0.50 e and 16.0 Å³; the perfect host's Al +1.95 e and 5.3 Å³; the perfect host's Ru -1.95 e and 21.1 Å³", "elastic_dipole_eV": {"PBEsol": [3.3, 3.3, 3.3, 0.0, 0.0, 0.0], "r²SCAN": [4.0, 4.0, 4.0, 0.0, 0.0, 0.0], "RPBE": [3.1, 3.1, 3.1, 0.0, 0.0, 0.0]}, "relaxation_volume_Å3": {"PBEsol": 2.4, "r²SCAN": 2.9, "RPBE": 2.6}, "slopes_of_the_formation_energy": {"meV_per_%_of_biaxial_strain": {"(0 0 1)": {"PBEsol": -35, "r²SCAN": -43, "RPBE": -33}}, "meV_per_%_of_strain_under_uniaxial_stress": {"[1 0 0]": {"PBEsol": -12, "r²SCAN": -15, "RPBE": -11}}}, "agreement_of_the_methods": "Each of the defect's volumes and slopes has 3 methods. Of the 3 that aren't close to zero, they agree on every sign, and their range is a median 23% of the largest size.", "series_in_PBEsol": {"hydrostatic_pressure": {"volume_change_%": [-1.5, 0.0, 1.5], "pressure_GPa": [3.41, 0.0, -3.17], "defect": {"change_in_formation_energy_meV": [53, 0, -46], "mean_distance_from_Ir_to_its_8_nearest_Ru_Å": [2.586, 2.596, 2.606]}}, "biaxial_strain_on_(0 0 1)": {"strain_%": [-2.0, -1.0, 0.0, 1.0, 2.0], "stress_GPa": [-7.35, -3.56, 0.0, 3.35, 6.53], "volume_change_per_unit_strain": 1.05, "defect": {"change_in_formation_energy_meV": [60, 33, 0, -36, -72], "mean_distance_from_Ir_to_its_8_nearest_Ru_Å": [2.583, 2.59, 2.596, 2.603, 2.613]}}, "uniaxial_stress_along_[1 0 0]": {"strain_%": [-1.0, 0.0, 1.0], "stress_GPa": [-2.4, 0.0, 2.28], "volume_change_per_unit_strain": 0.36, "defect": {"change_in_formation_energy_meV": [11, 0, -13], "mean_distance_from_Ir_to_its_8_nearest_Ru_Å": [2.593, 2.596, 2.599]}}}, "run_times": ["PBEsol relaxation, in the DFT code (128 atoms): 52 s on 32 vCPUs (AMD EPYC 9755).", "PBEsol relaxation and search for lower states of the perfect supercell, in the DFT code (128 atoms): 69 s on 32 vCPUs (AMD EPYC).", "PBEsol relaxation and search for lower states, in the DFT code (128 atoms): 825 s on 32 vCPUs (Intel Xeon).", "PBEsol relaxations and searches for lower states under strain of the perfect supercell, in the DFT code, 3 runs (128 atoms): 167 to 805 s each on 32 vCPUs (AMD EPYC).", "PBEsol relaxations and searches for lower states under strain, in the DFT code, 3 runs (128 atoms): 285 to 1,742 s each on 32 vCPUs (AMD EPYC, Intel Xeon).", "r²SCAN relaxation and search for lower states of the perfect supercell, in the DFT code (128 atoms): 201 s on 32 vCPUs (AMD EPYC).", "r²SCAN relaxation and search for lower states, in the DFT code (128 atoms): 864 s on 32 vCPUs (Intel Xeon).", "RPBE relaxation and search for lower states of the perfect supercell, in the DFT code (128 atoms): 80 s on 32 vCPUs (AMD EPYC).", "RPBE relaxation and search for lower states, in the DFT code (128 atoms): 472 s on 32 vCPUs (Intel Xeon)."]}